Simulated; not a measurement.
{"formula": "LiAg3Br4", "space_group": "I-42m", "property": "spin–orbit splittings at the band edges", "method": {"name": "r²SCAN with spin–orbit coupling", "program": "dft", "known_error": "In our tests on 11 semiconductors with no atom heavier than tellurium, r²SCAN's split-off energies were typically 5% under the measured ones (in Carrier and Wei, arXiv:cond-mat/0403409), while its gaps are usually too narrow, and its spin splittings have had only one test against measurement (Sakano et al., arXiv:1205.3005)."}, "notes": ["The bands, and so the gap, were made self-consistent with spin–orbit coupling, with no atom moved.", "The remaining notes are on the crystal's structure and ground state.", "r²SCAN+rVV10 puts Cu's and Ag's filled d levels too high, so such a compound's gap is typically 1 to 2 eV too narrow, and can close."], "structure": {"cell": {"a": 6.112, "c": 12.062}, "sites": [["Li", "2a", 0, 0, 0], ["Ag", "2b", 0, 0, 0.5], ["Ag", "4d", 0, 0.5, 0.25], ["Br", "8i", 0.2367, 0.2367, 0.1187]], "relaxed_in": "r²SCAN+rVV10", "starting_structure": "a calculated one from the Alexandria database"}, "values": {"r²SCAN_gap_without_the_coupling_eV": 2.2, "r²SCAN_gap_with_the_coupling_eV": 2.13, "valence_top_at": "Γ", "conduction_bottom_at": "Γ", "valence_split_off_energy_eV": 0.14, "valence_spin_splitting_meV": 0, "valence_spin_splitting_coefficient_α_eV_Å": 0.08, "conduction_spin_splitting_meV": 0, "conduction_spin_splitting_coefficient_α_eV_Å": "under 0.05"}, "ground_state": {"method": "r²SCAN+rVV10", "program": "dft", "energy_above_hull_meV_per_atom": 62, "magnetic_order": "none"}, "notes_on_the_results": {"notes": ["Without the coupling, the valence edge at Γ has three levels within 11 meV. With it, the second pair of levels there lies 8.9 meV lower than the first, and the third 146 meV lower. That fits one threefold level which the crystal field has split, with a split-off energy of 141 meV, though the levels' orbitals weren't examined.", "Without the coupling, the conduction edge isn't a threefold level that lies clear of the other bands, so it gets no split-off energy.", "Spins at the valence edge: the band's two branches lie within 1 meV of each other. Near Γ they part by 2αk, with a linear coefficient α of 0.08 eV Å across [0 0 1] and next to nothing along it. The spins turn the opposite way to k as k goes round the point, in Dresselhaus's pattern. Their component along any one axis makes up at most 50% of their squared length, with each direction of k weighted by its splitting squared. Rashba's pattern makes up 0% of the spins' squared length, with the same weights.", "Spins at the conduction edge: the band's two branches lie within 1 meV of each other. Near Γ they have no splitting that is linear in k, or one with a coefficient under 0.05 eV Å."]}, "run_times": {"this_property": ["r²SCAN single point, 2 runs (8 atoms): 7 s (75 k-points) and 9 s (200 k-points) on 4 vCPUs (Intel Xeon).", "r²SCAN single point with band energies, 2 runs (8 atoms, 75 k-points): 8 s (bands at 3 k-points) and 18 s (bands at 49 k-points) on 4 vCPUs (Intel Xeon).", "r²SCAN+SOC single point with band energies (8 atoms, 75 k-points, with a search for the band edges over many further k-points): 19 s on 16 vCPUs (AMD EPYC).", "Together these used 7.9 vCPU-minutes."]}}